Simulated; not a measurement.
{"formula": "AgSb(PO4)2", "space_group": "P-3", "property": "phonon spectrum", "method": {"name": "harmonic phonons by finite displacements in r²SCAN", "program": "Our DFT code for the forces and phonopy 4.13 for the interpolation, with our own scripts for the force constants and sums", "known_error": "In our tests of r²SCAN, 11 of 136 crystals with a measured structure had an imaginary mode, and in 7 crystals whose lowest mode was at 20i to 73i cm⁻¹, VASP's lay within 9 cm⁻¹ of it."}, "notes": ["The force constants are from frozen waves at 4 distinct wavevectors, on a superlattice that is at least 9 Å across.", "The LO–TO splitting is from Born charges and ε∞ found by perturbation theory in our DFT code with r²SCAN.", "The zone's boundary is listed only where a wave doubles the cell.", "A negative frequency is an imaginary one.", "The values leave out spin–orbit coupling.", "The remaining notes are on the crystal's structure and ground state.", "r²SCAN puts Cu's and Ag's filled d levels too high, so such a compound's gap is typically 0.8 to 1.5 eV too narrow, and can close.", "With spin–orbit coupling a gap in r²SCAN is usually too narrow, so it needn't be nearer the real one than the gap without."], "caution": "Some of these results are doubtful; see the notes after them.", "values": {"has_imaginary_modes": true, "most_imaginary_frequency_cm-1": -44, "most_imaginary_at": "Γ", "highest_frequency_cm-1": 1266, "optical_frequencies_at_gamma_cm-1": [-44, -44, 71, 117, 117, 126, 126, 228, 228, 246, 267, 268, 268, 401, 414, 414, 429, 429, 453, 498, 516, 621, 621, 625, 625, 918, 918, 961, 961, 998, 1014, 1192, 1264], "frequencies_at_zone_boundary_cm-1": {"M": [-42, -38, 53, 63, 95, 111, 143, 161, 165, 183, 208, 231, 239, 277, 280, 291, 390, 396, 416, 426, 429, 459, 499, 499, 606, 640, 641, 663, 921, 963, 975, 983, 1004, 1100, 1199, 1214], "A": [-41, -41, 34, 34, 46, 77, 101, 101, 141, 141, 213, 213, 246, 276, 276, 287, 401, 415, 415, 428, 428, 455, 515, 530, 621, 621, 625, 625, 918, 918, 961, 961, 1013, 1023, 1262, 1266], "L": [-40, 24, 48, 58, 86, 120, 141, 150, 166, 180, 216, 230, 239, 276, 282, 286, 392, 398, 411, 421, 431, 466, 498, 498, 606, 637, 641, 663, 921, 963, 977, 986, 998, 1094, 1202, 1214]}, "dispersion_cm-1": {"(ζ, 0, 0)": {"ζ = 0": [-44, -14, 0, 0, 0, 71, 117, 123, 126, 126, 228, 228, 246, 267, 268, 320, 401, 414, 428, 429, 429, 453, 498, 516, 621, 621, 625, 648, 918, 918, 961, 998, 1014, 1084, 1192, 1264], "ζ = 1/4*": [-40, -13, 36, 59, 68, 102, 116, 124, 161, 170, 209, 229, 248, 255, 283, 307, 398, 411, 417, 424, 434, 448, 493, 512, 613, 630, 641, 653, 919, 946, 962, 993, 1006, 1093, 1192, 1242], "ζ = 1/2": [-42, -38, 53, 63, 95, 111, 143, 161, 165, 183, 208, 231, 239, 277, 280, 291, 390, 396, 416, 426, 429, 459, 499, 499, 606, 640, 641, 663, 921, 963, 975, 983, 1004, 1100, 1199, 1214]}, "(ζ, ζ, 0)": {"ζ = 0": [-44, -14, 0, 0, 0, 71, 117, 123, 126, 126, 228, 228, 246, 267, 268, 320, 401, 414, 428, 429, 429, 453, 498, 516, 621, 621, 625, 648, 918, 918, 961, 998, 1014, 1084, 1192, 1264], "ζ = 1/3*": [-71, -31, -31, 58, 139, 139, 152, 152, 196, 196, 197, 201, 262, 262, 267, 278, 406, 418, 418, 426, 426, 429, 498, 498, 602, 638, 656, 656, 951, 951, 970, 993, 993, 1098, 1203, 1203], "ζ = 1/2": [-42, -38, 53, 63, 95, 111, 143, 161, 165, 183, 208, 231, 239, 277, 280, 291, 390, 396, 416, 426, 429, 459, 499, 499, 606, 640, 641, 663, 921, 963, 975, 983, 1004, 1100, 1199, 1214]}, "(0, 0, ζ)": {"ζ = 0": [-44, -44, 0, 0, 0, 90, 117, 117, 126, 126, 228, 228, 246, 268, 268, 286, 401, 414, 414, 429, 429, 454, 516, 530, 621, 621, 625, 625, 918, 918, 961, 961, 1014, 1022, 1264, 1264], "ζ = 1/4*": [-42, -42, 22, 22, 29, 85, 108, 108, 135, 135, 220, 220, 246, 272, 272, 287, 401, 414, 414, 428, 428, 454, 516, 530, 621, 621, 625, 625, 918, 918, 961, 961, 1013, 1023, 1263, 1266], "ζ = 1/2": [-41, -41, 34, 34, 46, 77, 101, 101, 141, 141, 213, 213, 246, 276, 276, 287, 401, 415, 415, 428, 428, 455, 515, 530, 621, 621, 625, 625, 918, 918, 961, 961, 1013, 1023, 1262, 1266]}}, "density_of_states": {"bin_width_cm-1": 100, "percent_of_modes": [8, 14, 16, 3, 17, 3, 11, 0, 0, 12, 4, 1, 5], "percent_imaginary": 5.4}, "mean_frequency_cm-1": null, "zero_point_energy_meV_per_atom": null, "vibrational_entropy_J_per_K_mol_atoms": null, "isochoric_heat_capacity_J_per_K_mol_atoms": null}, "structure": {"cell": {"a": 4.737, "c": 7.79}, "sites": [["Ag", "1a", 0, 0, 0], ["Sb", "1b", 0, 0, 0.5], ["P", "2d", "1/3", "2/3", 0.2721], ["O", "2d", "1/3", "2/3", 0.0821], ["O", "6g", 0.0422, 0.3488, 0.348]], "relaxed_in": "r²SCAN", "starting_structure": "a calculated one from the Alexandria database"}, "ground_state": {"method": "r²SCAN", "program": "our DFT code", "energy_above_hull_meV_per_atom": 28, "magnetic_order": "none"}, "notes_on_the_results": {"notes": ["There are imaginary modes at 4 of the 4 wavevectors that were calculated. The lowest calculated mode is 44i cm⁻¹ at Γ. It has 72% of its kinetic energy on Ag and 14% on O, and moves the atoms mostly perpendicular to c. Ag moves furthest. So the crystal would distort at 0 K, unless zero-point motion prevents it. Heat can make such a structure stable, which harmonic phonons can't show. The interpolation between the waves goes down to 76i cm⁻¹, which may be its own error.", "The optical frequencies at Γ are without the shift of the longitudinal modes, which takes none above the highest.", "The sums over the modes don't count as values, since they need every mode to be real. With every imaginary mode, which is 5.4% of all, taken as a real one of the same size, the sums over the zone give a mean frequency of 470 cm⁻¹, a zero-point energy of 87.3 meV per atom, and at 298 K an entropy of 20.7 and a heat capacity of 16.6 J/(K·mol of atoms). The lowest gap in the spectrum runs from 320 to 390 cm⁻¹.", "The dispersion's lines are in the reciprocal axes of the conventional cell, and run from Γ up to the wave that doubles the primitive cell. A point with * is interpolated, which is least sure for the lowest branches, and can make a real mode imaginary. At ζ = 0 the longitudinal modes have their shift for that direction. On a superlattice under 10 Å across, a low mode with * can be off by half or more, as one was in our test of HfVGe. A mode with * that lies below the lowest calculated one may be the interpolation's own error. Here the interpolation may well make the lowest modes too soft."]}, "run_times": {"this_property": ["Our DFT code, r²SCAN single point, 15 runs (12 atoms, 144 k-points): 12 to 27 s each on 4 vCPUs (AMD EPYC), summing to 5.8 min.", "Our DFT code, r²SCAN single point, 45 runs (24 atoms, 72 k-points): 9 to 17 s each on 16 vCPUs (AMD EPYC), summing to 11 min.", "Our DFT code, r²SCAN DFPT permittivity and Born charges with their ground state (12 atoms, 150 k-points, further k-points of its own for the field's response): 12 s on 16 vCPUs (AMD EPYC).", "phonopy, phonon spectrum and thermal properties from given force constants (12 atoms): 15 s on 4 vCPUs (Intel Xeon).", "phonopy, phonon density of states from given force constants (12 atoms): 7 s on 4 vCPUs (Intel Xeon).", "phonopy, phonon dispersion from given force constants (12 atoms): 2 s on 4 vCPUs (Intel Xeon).", "Together these used 3.3 vCPU-hours."]}}